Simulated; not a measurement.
{"formula": "YMg7", "space_group": "I4/mmm", "property": "optical response and colour of a metal", "method": {"name": "r²SCAN", "program": "dft", "known_error": "In our tests on 21 metals, its reflectance near 633 nm missed the measured one by 4 percentage points in the median, but by 19 to 28 in copper, TiN and AuAl₂, and in an earlier test by 38 in VN."}, "notes": ["The spectrum is that of independent particles, without local fields or spin–orbit coupling. The free electrons' damping isn't calculated, but taken as 0.1 eV. The transitions between bands are smeared by 0.1 eV, and their lifetimes, which would smooth peaks and dips, are left out.", "A reflectance is a flat surface's at normal incidence, and the colour is that of its mirror reflection in daylight. They and ε are means over polarisations. The film is free-standing and has that mean ε, and the sunlight is AM1.5G. The sphere is far smaller than the wavelength, and a value for a range is a mean over photon energy.", "The lowest plasmon is taken as the first energy at which ε₁ rises through zero with an ε₂ under 2, or under 5 if that zero is sharp. The strongest peak of energy loss can lie far higher. Over 8 eV ε₁ often grazes zero, so the plasmon can be many eV wide, and another zero could have counted. Its energy hasn't been tested against measurement."], "caution": "The crystal's structure or ground state is in some doubt; see the notes after the results.", "structure": {"cell": {"a": 4.598, "c": 18.148}, "sites": [["Y", "2a", 0, 0, 0], ["Mg", "2b", 0, 0, 0.5], ["Mg", "4e", 0, 0, 0.2453], ["Mg", "8g", 0, 0.5, 0.1305]], "relaxed_in": "r²SCAN", "starting_structure": "a calculated one from the Alexandria database"}, "values": {"unscreened_plasma_energy_of_free_electrons_eV": 5.36, "least_unscreened_plasma_energy_over_polarisations_eV": 4.14, "polarisation_of_plasmon_and_onset": "across c", "lowest_plasmon_eV": 11.08, "interband_onset_eV": null, "reflectance_percent": {"450 nm": 75, "550 nm": 75, "633 nm": 75, "650 nm": 75}, "permittivity_at_633_nm": {"ε1": -19, "ε2": 20}, "interband_ε2": {"0.5 eV": 91, "0.75 eV": 49, "1 eV": 29, "1.25 eV": 35, "1.5 eV": 41, "2 eV": 19, "3 eV": 7.1, "5 eV": 1.4}, "plasmonic_quality_−ε1/ε2_at_633_nm": 0.94, "colour_CIELAB": {"L*": 89, "a*": 1, "b*": 0, "C*": 1}, "sunlight_absorbed_by_an_opaque_piece_percent": 25, "daylight_through_a_10_nm_film_percent": 21, "width_of_hyperbolic_range_eV": 0.0, "absorption_of_a_small_sphere_in_water_um2_per_um3": {"400 to 700 nm": 12, "700 to 1350 nm": 3.3}, "mean_interband_ε2_from_800_to_2500_nm": 45}, "ground_state": {"method": "r²SCAN", "program": "dft", "energy_above_hull_meV_per_atom": 10, "magnetic_order": "none"}, "notes_on_the_results": {"notes": ["The free electrons' plasma energy is 5.36 eV (5.9 across c and 4.1 along c). The plasmon is given for light polarised across c, where the crystal conducts best. With the transitions between bands, the lowest plasmon lies at 11.08 eV, where that polarisation's ε₁ rises through zero and ε₂, with the free electrons' part, is 0.10.", "Up to 8 eV, the mean ε₂ of the transitions between bands has a local peak of 43 at 1.4 eV. For light polarised across c, the ε₂ of the transitions between bands is already over 1 at 0.3 eV, the lowest energy that is looked at, so no onset is given. A clear window, in which it stays under 1 just above the plasmon, is looked for only where the plasmon lies under 5 eV.", "The absorption of a small sphere of it in water has no strong, clear peak between 0.5 and 5 eV, but rises to 381 μm² per μm³ by 5 eV. The sphere's plasmon needs ε₁ near −3.5 and a small ε₂.", "From 0.98 eV to 1.37 eV, ε₁ is negative for one polarisation and positive for another. But to count as hyperbolic it has to be larger in size than ε₂ in both, and no such range is 0.05 eV wide. Within that stretch it comes nearest at 1.24 eV, where ε is −18 + 29i across c and 11 + 50i along c.", "The remaining notes are on the crystal's structure and ground state.", "Learned potentials relaxed some other structures of this formula and put them higher, and DFT didn't calculate them, so one may still be lower."]}, "run_times": {"this_property": ["r²SCAN single point with independent-particle optics (8 atoms, 400 k-points, 200-point k-mesh for the optics, 102 bands, k·p interpolation between the k-points): 55 s on 4 vCPUs (AMD EPYC)."]}}